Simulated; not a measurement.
{"formula": "Cu3Au", "space_group": "Pm-3m", "property": "relaxed structure and ground state", "method": {"name": "optB86b-vdW", "program": "VASP 6.6.1", "in_general": "The crystal is relaxed with density functional theory in VASP, a plane-wave PAW code, using optB86b-vdW, a nonlocal van der Waals functional, with spin. DFT starts from a learned potential's guess (PET-MAD or PET-OMat) where that lies near the starting structure, and from the starting structure too where the guess goes far. A few collinear magnetic orders are tried wherever a moment survives, and the relaxation keeps the starting symmetry unless such an order lowers it. All this is at 0 K, for perfectly ordered crystals, without zero-point energy, spin–orbit coupling or a Hubbard U. VASP gives the energies, forces and stresses, and our own optimiser moves the atoms and the cell, with the stress corrected for the finite cutoff."}, "structure": {"cell": {"a": 3.751}, "sites": [["Cu", "3c", 0, 0.5, 0.5], ["Au", "1a", 0, 0, 0]], "relaxed_in": "optB86b-vdW", "starting_structure": "a measured one from the Crystallography Open Database", "before_relaxation": {"space_group": "Pm-3m", "cell": {"a": 3.74}, "sites": [["Cu", "3c", 0, 0.5, 0.5], ["Au", "1a", 0, 0, 0]]}}, "values": {"volume_Å3_per_atom": 13.19, "density_g_per_cm3": 12.2, "formation_energy_eV_per_atom": -0.044, "band_gap_eV": 0.0, "magnetic_order": "none"}, "measured": ["Measured at an unlisted temperature: a = 3.740 Å (Crystal Structures, page 89, 1973; COD 9013496). The relaxed volume is 0.9% larger."], "notes_on_the_results": {"notes": ["Relaxed Cu₃Au: space group Pm-3m, 4 atoms in the primitive cell, 13.19 Å³ per atom, 12.20 g/cm³", "Neighbours: Cu has 8 Cu at 2.65 Å and 4 Au at 2.65 Å [cuboctahedron]. Au has 12 Cu at 2.65 Å [cuboctahedron]. The shortest Au–Au distance is 3.75 Å.", "Formation energy: −0.044 eV per atom, from fcc Cu (space group Fm-3m) and fcc Au (space group Fm-3m).", "Magnetism: no moments. No lower state came from starting with parallel spins.", "Band gap (optB86b-vdW): none, so it is a metal. The density of states at the Fermi level, averaged over about 0.1 eV, is 0.27 per eV per atom."]}, "run_times": {"this_calculation": ["VASP, optB86b-vdW single point, 3 runs (4 atoms, light settings): from 18 s (5×5×5 k-mesh, spin-polarised) to 30 s (500 k-points, spin-polarised) on 16 vCPUs, summing to 66 s.", "The learned potential PET-OMat, finite-difference Hessian to precondition DFT's relaxation, 2 runs (4 atoms): 9 to 11 s each on 4 vCPUs (AMD EPYC).", "VASP, optB86b-vdW relaxation, 2 runs (4 atoms, 3 steps): 46 s (500 k-points) and 1.8 min (2,048 k-points) on 16 vCPUs.", "VASP, optB86b-vdW single point with band energies (4 atoms, 864 k-points, bands at 85 k-points): 32 s on 16 vCPUs (AMD EPYC).", "Together these used 68 vCPU-minutes."]}}